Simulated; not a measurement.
{"formula": "Ca2LaInN", "space_group": "P4/mmm", "property": "magnetic moments under pressure", "method": {"name": "r²SCAN+rVV10, from cells of slightly less and more volume with the shape and atoms relaxed, at 0 K", "program": "dft", "known_error": "In our tests of r²SCAN on three strongly magnetic metals, the net moment's fall with pressure was within 12% of the measured one in two of them, but three times too small in YFe₂, and in 29 crystals whose d ln m/d ln V was 1 or more, another meta-GGA found no magnetic order in half, and typically differed by a factor of two in the rest."}, "caution": "Some of these results are doubtful; see the notes after them.", "structure": {"cell": {"a": 4.957, "c": 5.034}, "sites": [["Ca", "2e", 0, 0.5, 0.5], ["La", "1a", 0, 0, 0], ["In", "1c", 0.5, 0.5, 0], ["N", "1b", 0, 0, 0.5]], "relaxed_in": "r²SCAN+rVV10", "starting_structure": "a calculated one from the Alexandria database"}, "values": {"log_moment_slope_with_log_volume": null, "hydrostatic_bulk_modulus_GPa": 59.2}, "ground_state": {"method": "r²SCAN+rVV10", "program": "dft", "energy_above_hull_meV_per_atom": 12, "magnetic_order": "ferromagnetic"}, "notes_on_the_results": {"notes": ["With 2% less and more volume (steps of 0.02 in ln V), and the shape and atoms relaxed, in the same magnetic order, the pressure changes by +1.23 and −1.13 GPa, which is a bulk modulus of 59.2 GPa. Each 1% of volume changes a by 0.39% and c by 0.23%.", "The integral of the spin density's size, which is 0.12 μB per atom, changes by +3.03% when squeezed and by −5.74% when stretched. Those make no single slope, as where the spin state changes. The squeezed side alone gives a d ln m/d ln V of −1.51 and the stretched side −2.87, and neither counts as a result.", "The remaining notes are on the crystal's structure and ground state.", "DFT often gives a metal weak moments that the real one lacks, so this one's may not be real."]}, "run_times": {"this_property": ["r²SCAN+rVV10 relaxation in a fixed cell, 5 runs (5 atoms, 686 k-points, spin-polarised, 1 step): 8 to 13 s each on 16 vCPUs (AMD EPYC), summing to 56 s."]}}